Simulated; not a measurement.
{"formula": "Mg14CrSn", "space_group": "Amm2", "property": "electric field gradients and quadrupole couplings", "method": {"name": "r²SCAN", "program": "dft", "known_error": "In our tests on 74 crystals, none a known magnet or with a U, 83 quadrupole couplings lay typically 10% from the measured ones, but small ones can be far off, and in four salts with nearly degenerate d orbitals Fe's Mössbauer splittings were mostly 1.6 to 3 times too large."}, "notes": ["The gradients are for atoms at rest. Vzz is the tensor's principal value of largest size. A coupling is the size of eQVzz/h, for the isotope's tabulated quadrupole moment Q (Stone, IAEA, INDC(NDS)-0833, 2021). A site's number counts its element's sites in the structure's order.", "Spin–orbit coupling is left out, which can move the gradients at and beside Sn. In our tests it moved some heavy elements' by next to nothing, and Bi's in Bi₂Se₃ by over half.", "The gradients are those of the magnetic state, whose order, uneven filling of the orbitals or slight distortion can give a site a gradient or an asymmetry that the structure's symmetry forbids. Where it makes a site's atoms differ, the largest is given. An NQR line leaves out the hyperfine field of that order, which would split it.", "The remaining notes are on the crystal's structure and ground state.", "r²SCAN puts the magnetic metals Cr, Fe and Co too low in energy beside many of their compounds, so one that has been made can seem unstable, most of all where that element is among its competing phases.", "r²SCAN can give a metal moments that are too large, or that the real one lacks, and can choose the wrong order."], "caution": "Some of these results are doubtful; see the notes after them.", "structure": {"cell": {"a": 10.23, "b": 6.3, "c": 10.929}, "sites": [["Mg", "2a", 0, 0, 0], ["Mg", "2a", 0, 0, 0.4999], ["Mg", "4c", 0.2492, 0, 0.6676], ["Mg", "4c", 0.2525, 0, 0.1647], ["Mg", "4d", 0, 0.2496, 0.2511], ["Mg", "4e", 0.5, 0.2488, 0.2483], ["Mg", "8f", 0.2553, 0.2461, 0.9175], ["Cr", "2b", 0.5, 0, 0.0007], ["Sn", "2b", 0.5, 0, 0.5011]], "relaxed_in": "r²SCAN", "starting_structure": "a calculated one from the Alexandria database"}, "values": {"sites": {"Mg1": {"Vzz_1e21_V_per_m2": -0.1, "asymmetry": 0.82, "Vzz_axis": "along c", "isotope": "25Mg", "quadrupole_coupling_size_MHz": 0.487, "highest_NQR_line_MHz": 0.133}, "Mg2": {"Vzz_1e21_V_per_m2": 0.03}, "Mg3": {"Vzz_1e21_V_per_m2": 0.3, "asymmetry": 0.41, "Vzz_axis": "towards a neighbouring Sn", "isotope": "25Mg", "quadrupole_coupling_size_MHz": 1.46, "highest_NQR_line_MHz": 0.425}, "Mg4": {"Vzz_1e21_V_per_m2": -0.18, "asymmetry": 0.07, "Vzz_axis": "at 13° to its shortest bond (to Cr)", "isotope": "25Mg", "quadrupole_coupling_size_MHz": 0.854, "highest_NQR_line_MHz": 0.256}, "Mg5": {"Vzz_1e21_V_per_m2": 0.13, "asymmetry": 0.91, "Vzz_axis": "along a", "isotope": "25Mg", "quadrupole_coupling_size_MHz": 0.617, "highest_NQR_line_MHz": 0.166}, "Mg6": {"Vzz_1e21_V_per_m2": -0.58, "asymmetry": 0.94, "Vzz_axis": "at 55° to its shortest bond (to Mg)", "isotope": "25Mg", "quadrupole_coupling_size_MHz": 2.81, "highest_NQR_line_MHz": 0.751}, "Mg7": {"Vzz_1e21_V_per_m2": 0.35, "asymmetry": 0.97, "isotope": "25Mg", "quadrupole_coupling_size_MHz": 1.67, "highest_NQR_line_MHz": 0.443}, "Cr": {"Vzz_1e21_V_per_m2": 0.52, "asymmetry": 0.63, "isotope": "53Cr", "quadrupole_coupling_size_MHz": 1.9, "highest_NQR_line_MHz": 1.01}, "Sn": {"Vzz_1e21_V_per_m2": 3.78, "asymmetry": 0.29}}}, "ground_state": {"method": "r²SCAN", "program": "dft", "energy_above_hull_meV_per_atom": 61, "magnetic_order": "antiferromagnetic"}, "notes_on_the_results": {"notes": ["At Mg1, a coarser mesh of k-points changes the gradient by 20%.", "At Mg2, a coarser mesh of k-points changes the gradient by 50%.", "At Mg4, a coarser mesh of k-points changes the gradient by 7%.", "At Mg5, a coarser mesh of k-points changes the gradient by 16%.", "At Mg7, a coarser mesh of k-points changes the gradient by 6%.", "At Cr and Sn, a coarser mesh of k-points may change the gradient by up to a quarter, or by 0.04 × 10²¹ V/m² where it is small.", "At Mg2 the asymmetry comes out as 0.44, with Vzz along a, and 25Mg's coupling and highest NQR line as 0.127 and 0.037 MHz. Only Vzz is given as a value, and it shows only that the gradient is near zero, since in a metal so small a one may be mostly the k-mesh's noise.", "Where the asymmetry is near 1, Vzz's sign and axis say little."]}, "run_times": {"this_property": ["r²SCAN single point with electric field gradients, 2 runs (32 atoms, spin-polarised): 81 s (90 k-points) and 88 s (144 k-points) on 16 vCPUs (Intel Xeon)."]}}